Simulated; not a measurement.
{"formula": "Pd2Pt5P2", "space_group": "P-1", "property": "orbital make-up of the electronic states", "method": {"name": "r²SCAN, with Löwdin's projections of the states", "program": "our DFT code", "known_error": "In our tests on 61 crystals, our DFT code and VASP agreed within 0.05 eV on a centre and 1 point on a share nine times in ten, but another choice of orbitals often changes a share by 10 to 60% of itself, and typically moves a centre by 0.1 eV, or by 0.3 for an early metal's d and 0.7 for a metal's p."}, "notes": ["Our DFT code projects the states on free atoms' orbitals, made orthogonal by Löwdin's method, and our own script averages over energy, so counts and shares are approximate.", "A shell's centre is the mean energy of the middle 80% of its filled states, over all its element's atoms, and its marks are the means around their 10% and 90% points. Its count includes its share of the bonds, so a formally empty shell has one too.", "Energies are from the Fermi level, and states are counted down to −12 eV, or −17 for P 3p. A shell may have gaps between its marks, so its centre is a mean and needn't be a level. Weight in a distant band can pull a mark far out, and the centre too.", "Densities of states are of both spins, and are converged to about 5%, except beside narrow peaks and in dips. Those at the Fermi level are averaged over about 0.1 eV, so beside a steep edge they take in its tail.", "The rest of the states lies in shells that aren't named, such as most elements' outer s, or in no orbital, as between the atoms. Most metals' empty p shells aren't projected on, so their neighbours' counts and shares take in part of that weight.", "These states are calculated without spin–orbit coupling, which would split Pt 5d."], "values": {"filled_shells": {"Pd 4d": {"electrons_per_atom": 9.2, "centre_eV": -2.89, "lower_mark_eV": -5.4, "upper_mark_eV": -1.0}, "Pt 5d": {"electrons_per_atom": 8.9, "centre_eV": -3.4, "lower_mark_eV": -6.0, "upper_mark_eV": -1.1}, "P 3p": {"electrons_per_atom": 3.3, "centre_eV": -6.05, "lower_mark_eV": -8.0, "upper_mark_eV": -1.6}}, "states_at_the_fermi_level_per_eV_per_atom": 0.48, "mean_states_per_eV_per_atom_in_ranges_from_the_fermi_level": {"−1.5 to 0 eV": 0.92, "−0.3 to 0 eV": 0.54, "0 to 0.3 eV": 0.41, "0 to 1.5 eV": 0.36}, "shares_at_the_fermi_level_percent": {"Pt 5d": 47, "Pd 4d": 18, "P 3p": 14, "the rest": 21}, "states_at_the_fermi_level_per_eV_per_atom_of_its_element": {"Pd 4d": 0.39, "Pt 5d": 0.4, "P 3p": 0.3}}, "structure": {"cell": {"a": 5.16, "b": 5.159, "c": 5.783, "alpha": 95.37, "beta": 107.49, "gamma": 107.64}, "sites": [["Pd", "2i", 0.4867, 0.7705, 0.6007], ["Pt", "1a", 0, 0, 0], ["Pt", "2i", 0.0964, 0.2646, 0.6271], ["Pt", "2i", 0.3774, 0.7103, 0.0532], ["P", "2i", 0.1179, 0.4277, 0.2579]], "relaxed_in": "r²SCAN", "starting_structure": "a calculated one from the Alexandria database"}, "ground_state": {"method": "r²SCAN", "program": "our DFT code", "energy_above_hull_meV_per_atom": 84, "magnetic_order": "none"}, "notes_on_the_results": {"notes": ["Within 1.5 eV of the Fermi level the density of states, per eV and atom and averaged over about 0.1 eV, is highest (1.62) at the lower end of that range. Within 1.5 eV of the Fermi level it is lowest (0.31) at +1.40 eV."]}, "run_times": {"this_property": ["Our DFT code, r²SCAN single point with density of states (9 atoms, 448 k-points, 2,352-point k-mesh for the density of states): 75 s on 16 vCPUs (Intel Xeon)."]}}